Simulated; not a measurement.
{"formula": "Au3InTiTe4", "space_group": "P-43m", "property": "electronic permittivity and Born charges", "method": {"name": "HSE06 perturbation theory, with the ions held, on the structure from r²SCAN+rVV10", "program": "dft", "known_error": "In our tests of HSE06 on 19 crystals without moments, the electronic permittivity was typically 2% from the measured one, and at worst 35% too low."}, "notes": ["The indices and the reflectance, at normal incidence, hold well below the gap and above the vibrations, and the polarisability is by Clausius and Mossotti's relation.", "Tensors have x along a and y in the plane of a and b, and a Born tensor is that of the atom at its site's listed position, with a row for each direction of the field.", "The structure's stability wasn't tested in HSE06.", "The values leave out spin–orbit coupling.", "The remaining notes are on the crystal's structure and ground state.", "Without spin–orbit coupling, a narrow gap in r²SCAN+rVV10 of a compound of Sb, Te, Hg or Tl can be too wide as well as too narrow."], "caution": "Some of these results are doubtful; see the notes after them.", "values": {"electronic_permittivity": 11.4, "refractive_index": 3.38, "principal_refractive_indices": [3.378, 3.378, 3.378], "birefringence": 0.0, "reflectance_below_the_gap": 0.295, "electronic_polarisability_Å3_per_formula_unit": 51.6, "electronic_permittivity_tensor": [[11.4, 0, 0], [0, 11.4, 0], [0, 0, 11.4]], "born_charges_e": [{"site": "Au", "mean": 0.73, "tensor": [[0.67, 0, 0], [0, 0.76, 0], [0, 0, 0.76]]}, {"site": "In", "mean": 2.69}, {"site": "Ti", "mean": 1.13}, {"site": "Te", "mean": -1.5, "tensor": [[-1.5, -1.22, -1.22], [-1.22, -1.5, -1.22], [-1.22, -1.22, -1.5]]}]}, "structure": {"cell": {"a": 6.53}, "sites": [["Au", "3c", 0, 0.5, 0.5], ["In", "1a", 0, 0, 0], ["Ti", "1b", 0.5, 0.5, 0.5], ["Te", "4e", 0.2669, 0.2669, 0.2669]], "relaxed_in": "r²SCAN+rVV10", "starting_structure": "a calculated one from the Open Quantum Materials Database"}, "ground_state": {"method": "r²SCAN+rVV10", "program": "dft", "energy_above_hull_meV_per_atom": 205, "magnetic_order": "none"}, "notes_on_the_results": {"notes": ["Those differ slightly, which adds to the error of any difference between the runs, and can by itself fail a check.", "The field's first k-mesh was too coarse, so HSE06's response is from a finer one.", "Where the gap without exact exchange is narrow or closed, as it is here, HSE06's electronic permittivity can be far off.", "The remaining notes are on the crystal's structure and ground state.", "In a separate calculation of its elastic constants at 0 K, a strain lowered the structure's energy, so it came out mechanically unstable. These values are for it undistorted."]}, "run_times": {"this_property": ["HSE06 single point (9 atoms, 32 k-points): 13 s on 16 vCPUs (Intel Xeon).", "HSE06 DFPT permittivity and Born charges with their ground state (9 atoms, 32 k-points, 144-point k-mesh for the field's response in a reduced basis, 2×2×2 k-mesh for the exact exchange in that response): 16 min on 32 vCPUs (Intel Xeon).", "HSE06 DFPT permittivity and Born charges with their ground state (9 atoms, 108 k-points, further k-points of its own for the field's response): 2.0 min on 32 vCPUs (Intel Xeon).", "Together these used 9.5 vCPU-hours."]}}